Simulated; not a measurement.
{"formula": "Cs3BiSe3", "space_group": "P2_13", "property": "electronic permittivity and Born charges", "method": {"name": "HSE06 perturbation theory, with the ions held, on the structure from r²SCAN+rVV10", "program": "dft", "known_error": "In our tests of HSE06 on 19 crystals without moments, the electronic permittivity was typically 2% from the measured one, and at worst 35% too low."}, "notes": ["The indices and the reflectance, at normal incidence, hold well below the gap and above the vibrations, and the polarisability is by Clausius and Mossotti's relation.", "Tensors have x along a and y in the plane of a and b, and a Born tensor is that of the atom at its site's listed position, with a row for each direction of the field. An element's sites are numbered in the structure's order.", "The structure's stability wasn't tested in HSE06.", "The values leave out spin–orbit coupling.", "The remaining notes are on the crystal's structure and ground state.", "Without spin–orbit coupling, the gap in r²SCAN+rVV10 of a compound of Pb, Bi or Po can be far wider than the real one, as it is in PbTe and Bi₂Te₃.", "With spin–orbit coupling a gap in r²SCAN+rVV10 is usually too narrow, so it needn't be nearer the real one than the gap without."], "caution": "The crystal's structure or ground state is in some doubt; see the notes after the results.", "structure": {"cell": {"a": 10.538}, "sites": [["Cs", "4a", 0.0674, 0.0674, 0.0674], ["Cs", "4a", 0.3126, 0.3126, 0.3126], ["Cs", "4a", 0.8239, 0.8239, 0.8239], ["Bi", "4a", 0.5322, 0.5322, 0.5322], ["Se", "12b", 0.0028, 0.2077, 0.3915]], "relaxed_in": "r²SCAN+rVV10", "starting_structure": "a calculated one from the Materials Project"}, "values": {"electronic_permittivity": 3.97, "refractive_index": 1.99, "principal_refractive_indices": [1.993, 1.993, 1.993], "birefringence": 0.0, "reflectance_below_the_gap": 0.11, "electronic_polarisability_Å3_per_formula_unit": 34.8, "electronic_permittivity_tensor": [[3.97, 0, 0], [0, 3.97, 0], [0, 0, 3.97]], "born_charges_e": [{"site": "Cs1", "mean": 1.43, "tensor": [[1.43, -0.05, 0.14], [0.14, 1.43, -0.05], [-0.05, 0.14, 1.43]]}, {"site": "Cs2", "mean": 1.19, "tensor": [[1.19, 0.09, 0.24], [0.24, 1.19, 0.09], [0.09, 0.24, 1.19]]}, {"site": "Cs3", "mean": 1.16, "tensor": [[1.16, -0.22, -0.22], [-0.22, 1.16, -0.22], [-0.22, -0.22, 1.16]]}, {"site": "Bi", "mean": 1.77, "tensor": [[1.77, -0.46, -0.55], [-0.55, 1.77, -0.46], [-0.46, -0.55, 1.77]]}, {"site": "Se", "mean": -1.85, "tensor": [[-1.37, -0.15, 0.04], [0.02, -2.56, 0.31], [-0.01, 0.69, -1.62]]}]}, "ground_state": {"method": "r²SCAN+rVV10", "program": "dft", "energy_above_hull_meV_per_atom": 0, "magnetic_order": "none"}, "notes_on_the_results": {"notes": ["The remaining notes are on the crystal's structure and ground state.", "The ground state's band edges weren't searched for again with spin–orbit coupling, so its gap with that may be too wide."]}, "run_times": {"this_property": ["HSE06 single point (28 atoms, 4 k-points): 15 s on 16 vCPUs (AMD EPYC).", "HSE06 DFPT permittivity and Born charges with their ground state (28 atoms, 4 k-points, further k-points of its own for the field's response): 3.3 min on 32 vCPUs (Intel Xeon).", "Together these used 1.8 vCPU-hours."]}}